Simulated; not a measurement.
{"property": "adsorption energy", "adsorbate": "CpH", "adsorbate_name": "cyclopentadiene", "adsorbate_formula": "C5H6", "surface": "bare NiAl(110)", "series": ["Adsorption of CpH on bare silicides and aluminides, changing the compound"], "definition": "The energy of the slab with one adsorbate, less those of the relaxed clean slab and the free adsorbate, so that a negative one means binding. It has no zero-point, thermal or spin–orbit term.", "method": "Plane-wave PAW DFT, with a dipole correction and Gaussian smearing of 0.2 eV, extrapolated to none. r²SCAN+rVV10 relaxed the slabs at a cutoff of 570 eV with a shifted 2×2 mesh, and their energies are single points with a Γ-centred 3×3 mesh. rev-vdW-DF2 and vdW-DF2 each relaxed the lowest structure and its references again, with no search of its own (so a looser form may be lower in it) and with the slab scaled to its own lattice, at 510 eV (570 for vdW-DF2). The free adsorbate is in a box, at Γ with 0.01 eV of smearing, relaxed from a conformer that the learned potential OrbMol chose. The DFT code's cutoffs are the middle of a smooth edge, and its single points have its search for lower electronic states. The slab's runs have no spin.", "slab": "The slab was cut from the bulk crystal, with 4 atomic layers. The lowest 2 are held at the bulk's places. Its cell has 32 Ni and 32 Al, and one adsorbate on one side, which is 1.08 per nm².", "search": "The learned potential PET-MAD with D3 and another learned potential proposed poses from 240 starts and 64 further moves. DFT took a few steps in 10 trials, and went on to relax 4. The search was for the whole molecule, and didn't look for its reactions, whose products may lie much lower. Starts were put in contact, so a barrier may lie between the gas and a structure here.", "known_errors": "Against 16 measured energies of NH₃ and small organic molecules on Cu, Ag, Au and Pt, r²SCAN+rVV10 failed our check. It missed them by 0.22 eV on average (31% of their mean), always binding too strongly, and changes between like cases by 0.22 eV (42%). The other methods' errors in the energies were 11% in rev-vdW-DF2, 34% in vdW-DF2 and 55% in RPBE (4 cases). Against the RPA on its own structures, on Cu, Ru, Mo and TiN, r²SCAN+rVV10 bound molecules more strongly by 0.42 eV on average (44%, in 38 cases), and atoms and radicals by 0.45 eV (12%, in 17). rev-vdW-DF2 did so by 21% and 13%. In 70 random cases, two searches that were at least as thorough as this one differed by over 0.05 eV in five (by up to 1.2 eV, or about 50%), and in a sixth only one of them found a minimum with the molecule whole. So a lower structure is missed in a few per cent or more. In 25 cases, 1.3 to 2 times the area moved the energy by 0.02 eV on average (1%), and 0.19 at most. On ten metallic faces two more held layers moved CO's and O's energies by 0.06 eV on average (2%), and by 0.13 at most.", "adsorption_energy_eV": {"r²SCAN+rVV10": -0.89, "rev-vdW-DF2": -0.66, "vdW-DF2": -0.39}, "agreement": "The 3 functionals agree on the sign. They span 0.50 eV, or 56% of r²SCAN+rVV10's value.", "log10_of_the_desorption_rate_per_s": {"about": "Only an estimate, which takes the binding energy for the barrier. Its prefactor of 1e16 per second is assumed, and could be off by two or three powers of ten. Each 0.1 eV of error in the energy is about another, and r²SCAN+rVV10 mostly binds too strongly, so the true rate is probably higher, and may lie outside the range. A reaction may come first.", "150 °C": {"r²SCAN+rVV10": 5, "range_over_the_functionals": [5, 11]}, "300 °C": {"r²SCAN+rVV10": 8, "range_over_the_functionals": [8, 13]}}, "in_r²SCAN+rVV10": {"geometry": {"about": "A bond here is a distance within 0.4 Å of the sum of two covalent radii, or 0.3 Å with H.", "binding": "4 of its C are each bonded to 1 Ni of the surface.", "bonds_to_the_surface": {"adsorbate C (which had bonds to 2 C and 1 H) to surface Ni": {"ang": [2.03, 2.08, 2.08, 2.16], "bond_index_ICOBI": [0.35, 0.29, 0.28, 0.21]}}, "height_of_its_lowest_C_over_the_outermost_Al_and_Ni_ang": 1.98, "its_most_changed_bonds_free_and_adsorbed_ang": {"C–C": [[1.346, 1.442], [1.346, 1.433], [1.495, 1.526], [1.459, 1.489]]}, "largest_move_in_the_slab_but_for_H_ang": {"Ni": 0.29}, "shortest_distance_to_its_periodic_images_ang": 5.75}, "parts_of_the_energy_eV": {"straining_the_slab": 0.52, "straining_the_adsorbate": 1.73, "between_its_periodic_images_without_the_slab": 0.01, "joining_the_two_in_those_shapes": -3.15}, "rVV10's_term_within_the_whole_eV": -0.47, "bader_charges_e": {"net_on_the_adsorbate's_atoms": -0.74, "at_its_closest_bonds_before_and_after": {"adsorbate C (which had bonds to 2 C and 1 H)": [-0.05, -0.16], "surface Ni": [-1.81, -1.15]}}, "dipole_of_the_free_adsorbate_debye": 0.54, "work_function_clean_and_covered_eV": [4.87, 3.82], "d_band_centre_of_the_clean_site_from_the_fermi_level_eV": {"Ni": -1.65}, "other_relaxed_structures": [{"binding": "2 of its C are each bonded to 1 Ni of the surface.", "closest_bonds": ["adsorbate C (which had bonds to 2 C and 1 H) to surface Ni, 2.11 Å", "adsorbate C (which had bonds to 2 C and 1 H) to surface Ni, 2.14 Å"], "energy_from_the_same_zero_eV": -0.67}, {"binding": "3 of its C are each bonded to 1 Ni of the surface; 1 of its C is bonded to 1 Al of the surface.", "closest_bonds": ["adsorbate C (which had bonds to 2 C and 1 H) to surface Ni, 2.03 Å", "adsorbate C (which had bonds to 2 C and 1 H) to surface Ni, 2.05 Å"], "energy_from_the_same_zero_eV": -0.64}, {"binding": "No atom of it is within bonding distance of the surface, and it has no ordinary hydrogen bond.", "energy_from_the_same_zero_eV": -0.59}], "structure": {"about": "In Å, from the slab's nearest atom, with z along the outward normal.", "cell_ang": [[11.43, 0.0, 0.0], [-5.715, 8.082, 0.0], [0.0, 0.0, 27.0]], "adsorbate": ["C -0.84 -0.81 1.81", "C -0.23 0.48 1.96", "C -1.32 1.44 2.41", "C -2.60 0.76 1.93", "C -2.32 -0.64 1.83", "H -0.39 -1.71 2.23", "H 0.74 0.56 2.43", "H -1.35 1.44 3.51", "H -1.18 2.49 2.12", "H -3.54 1.08 2.37", "H -2.95 -1.41 2.25"], "nearest_atoms_of_the_slab": ["Ni 0.00 0.00 0.00", "Ni -2.93 0.10 -0.02", "Al -1.48 2.12 -0.19", "Al -1.47 -2.02 -0.14", "Al -4.36 2.11 -0.13", "Al -4.38 -1.97 -0.14", "Al 1.46 -2.00 -0.14", "Al 1.39 2.08 -0.12", "Ni -0.04 4.09 -0.30", "Ni -2.89 4.10 -0.31", "Ni -0.03 -3.99 -0.30", "Ni 2.87 0.06 -0.27", "Ni -2.92 -3.98 -0.29", "Ni -5.82 0.06 -0.28"]}}, "as_the_other_functionals_relaxed_it": {"rev-vdW-DF2": {"lattice_longer_by_percent": 0.8, "bond_from_its_C_to_Ni_ang": 2.06}, "vdW-DF2": {"lattice_longer_by_percent": 2.8, "binding": "No atom of it is within bonding distance of the surface, and it has no ordinary hydrogen bond.", "distance_from_its_H_to_Ni_ang": 3.1}}, "orbital_levels_from_the_vacuum_eV": {"about": "An empty level within 1.2 eV of the vacuum is left out.", "r²SCAN+rVV10": {"free_adsorbate": {"highest_filled": -5.47, "lowest_empty": -1.32}}}, "runs_below": "They are those on the slab with its adsorbate, and any that ran out of memory. The references' had like inputs, and are left out with their warnings. The first steps were stopped after six on purpose, which the DFT code can call a failure.", "run_times": ["relaxations with a learned potential, and not DFT (75 atoms): 32 s on one shared H100.", "search for poses with the learned potential PET-MAD-S 1.6.0 and D3 (75 atoms): 1,040 s on 16 vCPUs (AMD EPYC).", "r²SCAN+rVV10 first steps from several poses in the DFT code, 3 runs (75 atoms): 298 to 702 s each on 8 vCPUs (AMD EPYC).", "r²SCAN+rVV10 relaxation, 4 runs (75 atoms): 60 to 654 s each on 8 vCPUs (AMD EPYC).", "r²SCAN+rVV10 single point, 4 runs (75 atoms): 277 to 498 s each on 8 vCPUs (AMD EPYC).", "rev-vdW-DF2 relaxation (75 atoms): 153 s on 8 vCPUs (AMD EPYC).", "rev-vdW-DF2 single point (75 atoms): 68 s on 8 vCPUs (AMD EPYC).", "vdW-DF2 relaxation (75 atoms): 1,010 s on 8 vCPUs (AMD EPYC).", "vdW-DF2 single point (75 atoms): 113 s on 8 vCPUs (AMD EPYC)."]}